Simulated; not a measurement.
{"material": "amorphous SiO₂/largely crystalline HfO₂ with an oxide layer of Y, at 3.6×10¹⁴ cations/cm²", "family": "thinner and thicker dipole layers between amorphous silica and largely crystalline hafnia", "design": {"dopant": "Y", "codopant": null, "share": 50, "cations": 4}, "added_cations_1e14_per_cm2": {"Y": 3.63}, "method": "Learned potentials made this structure. NEP89 quenched the two films, and PET-MAD relaxed them, and then, with every mass set to 25 u, melted the middle of the stack at 5000 K, held it at 3200 K for 4.5 ps, cooled it to 1400 K in 9 ps and then to 100 K, and relaxed it. r²SCAN at 500 eV (PAW, Γ point, dipole correction) then relaxed it for up to 12 steps, towards 0.12 eV/Å. Atoms tagged 0 stayed where the potentials put them, and those tagged 2 moved as one body. The undoped stacks' and crystalline oxides' values were calculated beforehand in the DFT code, with the same PAW files. A threshold shift is the vacuum step of a blank, which is the same stack with a layer of HfO₂, less this stack's. The blank's layer has as many cations as this one. What HSE06 adds to the blank is taken from a blank with eight. No cell was tested for whether bonds still join the silica to the hafnia.", "check_against_measurements": "At this dose the method failed its check. With La, Al and Y, mean shifts from the blank were 0.165 V off, where predicting no shift gives 0.166, though the three came out in the measured order. From the stack with no layer, which wasn't the check's zero, they were 0.05 V off. The measured values were interpolated or scaled from other doses, and the other elements and quantities are unchecked at this one. Measured with Y alone, in other stacks: −0.14 V for 0.1 nm of its oxide, and −0.22 V for 0.7 nm (Zheng et al., IEEE Transactions on Electron Devices, 2022).", "limits": "There is no silicon channel, gate metal or fixed charge, and the layer was put at the interface by hand. The potentials have no explicit long-range electrostatics. PET-MAD's energies favour large dipoles more than r²SCAN's do, so it probably exaggerates differences between layers. The slab's free faces can set its gap. The melt's height is fixed by an assumed volume for each oxide, which the added thickness mostly repeats.", "note": "This is one small glass. Its step scatters from glass to glass by 0.6 to 1.2 V, depending on the layer, so only the mean of many is a prediction. A state's shares are as the DFT code divides it among the atoms, and another division would give other shares.", "zero_of_the_shifts": "The blank only adds HfO₂ to HfO₂, which should shift nothing, yet its vacuum step lies 0.21 ± 0.05 V from that of the stack with no layer, for an unknown cause. So the zero of these shifts is unsure by about that much, and those from the blank were mostly more negative than the measured ones. This layer's mean shift is negative from the blank and positive from the stack with no layer, so the calculation doesn't show which way it moves a threshold.", "threshold_shift_of_all_cells_V": {"mean": -0.165, "standard_error": 0.071, "cells": 128, "mean_from_the_stack_with_no_layer": 0.048}, "r2SCAN": {"vacuum_step_hafnia_less_silica_eV": -0.464, "slab_gap_eV": 3.281, "highest_filled_state_shares": {"O": 0.94, "Si": 0.01, "Hf": 0.03, "Y": 0.02}, "lowest_empty_state_shares": {"O": 0.37, "Si": 0.02, "Hf": 0.6, "Y": 0.02}, "threshold_shift_V": -1.046, "largest_force_left_eV_per_angstrom": 0.515, "dopants": {"Y": {"effective_coordination_number": 4.96, "oxygen_bond_angstrom": 2.227, "share_of_its_oxygens_on_Si": 0.58, "share_of_its_oxygens_on_Hf": 0.68}}, "Si_O_Si_bridges": 39, "oxygens_on_one_Si": 18, "O_O_bonds": 0}, "structure_from_the_learned_potentials": {"cell_angstrom": [10.5, 10.5, 28.0], "elements": "O O O O O O Si O Si Si Si O O O O O Si Si Si O O O O O O Si Si Si O O O Si O O O O Si O O O O Si O O O O Si Si O O Si Si O O Si O O O O O Si Si Si Si O O O Si O O O Si O O Hf O O Hf O Hf O O O Hf O Hf O O O O Hf O Hf Hf Hf Hf O O O O O O Hf O O O Hf O Hf O O O O Hf O O Hf Hf O O O Hf O O Hf O Hf O O O Hf Hf O O O Hf Hf O O O O Hf O O Y O O O Y O Y O O Y", "tags": "1011100110110100010100100110001000010111100100001000111100111110010101012111221222212211122121112112112221111211222212122112211221112212211122211111111111", "positions_angstrom": [[7.51, 2.583, 9.662], [5.072, 6.774, 6.509], [5.432, 6.438, 10.06], [9.738, 4.811, 9.791], [3.144, 8.252, 10.946], [7.881, 7.636, 6.172], [1.552, 8.604, 6.515], [9.387, 9.495, 12.358], [4.367, 5.304, 9.752], [4.148, 9.952, 6.347], [9.776, 0.102, 11.211], [1.253, 7.026, 17.109], [2.979, 3.093, 6.417], [3.982, 4.828, 15.015], [3.766, 5.393, 8.239], [9.77, 1.144, 8.604], [4.413, 2.364, 6.648], [6.262, 8.494, 16.174], [8.202, 1.289, 9.008], [8.058, 6.698, 10.28], [1.189, 4.68, 7.998], [5.832, 3.13, 6.34], [0.626, 1.593, 14.797], [2.469, 7.542, 7.379], [9.342, 5.638, 5.451], [2.246, 6.878, 11.026], [3.366, 9.791, 11.563], [9.357, 4.074, 5.898], [6.7, 7.83, 8.364], [0.802, 9.751, 7.378], [3.181, 5.558, 10.837], [0.252, 5.694, 8.859], [4.373, 0.968, 5.8], [9.897, 6.681, 7.859], [2.63, 5.498, 5.916], [6.492, 8.649, 10.91], [3.447, 0.871, 8.801], [7.351, 4.4, 11.317], [0.407, 10.087, 10.129], [5.879, 2.104, 11.63], [9.392, 5.572, 12.255], [7.42, 2.819, 6.62], [1.883, 1.278, 8.618], [5.123, 3.902, 9.968], [0.444, 3.66, 5.81], [4.423, 2.023, 8.236], [1.805, 4.212, 6.542], [0.62, 0.262, 8.618], [6.641, 0.857, 13.667], [3.784, 10.035, 7.94], [9.432, 7.019, 6.319], [6.34, 7.835, 6.786], [2.168, 9.924, 12.614], [1.095, 6.687, 9.876], [6.668, 7.44, 9.918], [1.526, 6.797, 12.533], [8.34, 2.939, 5.212], [7.462, 1.465, 7.553], [6.303, 10.012, 16.726], [3.536, 0.388, 10.351], [5.24, 1.222, 12.844], [8.624, 5.318, 10.878], [0.589, 5.57, 16.879], [3.541, 6.37, 6.964], [8.438, 3.956, 7.296], [8.334, 0.319, 10.383], [2.795, 9.296, 5.642], [6.431, 3.242, 10.656], [5.598, 9.187, 6.222], [10.302, 1.385, 12.099], [0.24, 7.899, 5.775], [0.108, 2.336, 13.415], [7.795, 3.113, 20.77], [7.142, 4.822, 15.186], [8.168, 6.517, 15.235], [6.418, 8.088, 18.98], [7.795, 10.114, 20.771], [3.956, 1.36, 21.267], [9.08, 1.186, 19.176], [1.291, 6.609, 22.362], [7.839, 1.362, 22.727], [10.323, 6.611, 20.968], [10.322, 3.11, 20.97], [0.401, 5.319, 13.441], [2.586, 4.859, 22.738], [1.292, 3.109, 22.363], [9.436, 6.109, 16.932], [3.798, 1.494, 19.134], [1.272, 3.481, 13.1], [7.838, 4.861, 22.725], [6.546, 3.108, 22.357], [3.662, 8.535, 19.096], [9.209, 4.86, 21.255], [2.528, 3.347, 18.639], [5.358, 4.433, 16.306], [5.121, 1.418, 17.295], [0.145, 1.359, 22.783], [8.722, 4.743, 19.123], [0.864, 9.745, 18.127], [5.399, 1.358, 22.788], [4.819, 10.143, 12.378], [6.239, 5.7, 17.828], [1.292, 10.108, 22.363], [0.144, 4.86, 22.784], [2.545, 6.612, 20.781], [0.319, 9.513, 15.59], [8.064, 2.826, 18.62], [4.963, 7.636, 16.59], [2.699, 10.301, 18.578], [10.321, 10.109, 20.972], [9.021, 2.344, 16.746], [6.538, 1.101, 18.754], [5.07, 10.109, 20.975], [6.545, 6.608, 22.356], [2.586, 1.362, 22.74], [5.398, 8.358, 22.788], [4.726, 6.952, 18.512], [9.209, 1.36, 21.255], [1.041, 4.497, 17.979], [2.544, 3.114, 20.78], [7.796, 6.613, 20.77], [7.889, 6.545, 18.639], [3.825, 5.052, 19.044], [2.586, 8.361, 22.737], [3.958, 8.359, 21.266], [7.682, 7.753, 16.777], [7.616, 9.958, 18.628], [5.398, 4.859, 22.788], [7.838, 8.36, 22.725], [9.844, 6.989, 14.349], [10.289, 8.42, 17.225], [0.003, 0.923, 16.739], [0.144, 8.358, 22.785], [5.07, 3.109, 20.975], [6.792, 8.108, 14.603], [6.546, 10.108, 22.357], [9.209, 8.359, 21.255], [3.651, 0.139, 16.906], [6.497, 3.177, 17.521], [0.838, 4.947, 15.394], [5.07, 6.608, 20.974], [3.956, 4.859, 21.267], [2.544, 10.115, 20.781], [3.922, 1.894, 13.375], [7.646, 2.578, 15.007], [1.437, 1.716, 17.91], [9.311, 3.24, 13.751], [8.95, 10.107, 17.128], [0.642, 8.835, 13.595], [9.108, 8.228, 19.025], [7.086, 9.39, 12.716], [5.484, 2.471, 15.485], [3.741, 3.124, 17.067], [2.926, 3.016, 14.814]]}, "structure_after_r2SCAN": {"cell_angstrom": [10.5, 10.5, 28.0], "elements": "O O O O O O Si O Si Si Si O O O O O Si Si Si O O O O O O Si Si Si O O O Si O O O O Si O O O O Si O O O O Si Si O O Si Si O O Si O O O O O Si Si Si Si O O O Si O O O Si O O Hf O O Hf O Hf O O O Hf O Hf O O O O Hf O Hf Hf Hf Hf O O O O O O Hf O O O Hf O Hf O O O O Hf O O Hf Hf O O O Hf O O Hf O Hf O O O Hf Hf O O O Hf Hf O O O O Hf O O Y O O O Y O Y O O Y", "tags": "1011100110110100010100100110001000010111100100001000111100111110010101012111221222212211122121112112112221111211222212122112211221112212211122211111111111", "positions_angstrom": [[7.585, 2.601, 9.686], [5.072, 6.774, 6.509], [5.476, 6.363, 10.038], [9.771, 5.015, 10.02], [3.227, 8.21, 10.884], [7.881, 7.636, 6.172], [1.552, 8.604, 6.515], [9.407, 9.426, 12.23], [4.4, 5.245, 9.731], [4.148, 9.952, 6.347], [9.746, 0.04, 11.105], [1.284, 6.802, 16.841], [2.979, 3.093, 6.417], [3.988, 4.741, 14.631], [3.766, 5.393, 8.239], [9.77, 1.144, 8.604], [4.413, 2.364, 6.648], [6.32, 8.191, 15.723], [8.202, 1.289, 9.008], [8.004, 6.892, 10.418], [1.189, 4.68, 7.998], [5.832, 3.13, 6.34], [0.706, 1.628, 14.502], [2.469, 7.542, 7.379], [9.342, 5.638, 5.451], [2.315, 6.848, 10.916], [3.461, 9.766, 11.506], [9.357, 4.074, 5.898], [6.7, 7.83, 8.364], [0.802, 9.751, 7.378], [3.217, 5.498, 10.8], [0.252, 5.694, 8.859], [4.373, 0.968, 5.8], [9.897, 6.681, 7.859], [2.63, 5.498, 5.916], [6.234, 8.776, 10.734], [3.447, 0.871, 8.801], [7.347, 4.474, 11.289], [0.394, 10.007, 10.063], [5.996, 2.172, 11.703], [9.062, 5.86, 12.54], [7.42, 2.819, 6.62], [1.883, 1.278, 8.618], [5.172, 3.85, 9.913], [0.444, 3.66, 5.81], [4.423, 2.023, 8.236], [1.805, 4.212, 6.542], [0.62, 0.262, 8.618], [6.732, 0.742, 13.537], [3.784, 10.035, 7.94], [9.432, 7.019, 6.319], [6.34, 7.835, 6.786], [2.201, 9.92, 12.457], [1.203, 6.713, 9.729], [6.578, 7.5, 9.908], [1.494, 6.712, 12.338], [8.34, 2.939, 5.212], [7.462, 1.465, 7.553], [6.321, 9.703, 16.285], [3.621, 0.374, 10.315], [5.264, 1.214, 12.832], [8.552, 5.508, 11.02], [0.616, 5.36, 16.561], [3.541, 6.37, 6.964], [8.438, 3.956, 7.296], [8.285, 0.23, 10.298], [2.795, 9.296, 5.642], [6.483, 3.26, 10.656], [5.598, 9.187, 6.222], [10.221, 1.384, 11.896], [0.24, 7.899, 5.775], [0.191, 2.35, 13.142], [7.917, 2.898, 20.261], [7.14, 4.73, 14.718], [8.266, 6.344, 14.623], [6.511, 7.861, 18.468], [7.916, 9.899, 20.262], [4.078, 1.144, 20.759], [9.266, 1.025, 18.627], [1.412, 6.393, 21.854], [7.96, 1.146, 22.219], [10.444, 6.395, 20.46], [10.444, 2.895, 20.462], [0.42, 5.209, 13.267], [2.707, 4.644, 22.23], [1.413, 2.893, 21.854], [9.464, 5.778, 16.496], [3.949, 1.251, 18.626], [1.341, 3.463, 12.714], [7.96, 4.646, 22.217], [6.667, 2.893, 21.848], [3.782, 8.334, 18.585], [9.33, 4.644, 20.746], [2.619, 3.127, 18.201], [5.395, 4.312, 15.841], [5.178, 1.218, 16.796], [0.266, 1.144, 22.274], [8.833, 4.501, 18.646], [0.913, 9.508, 17.7], [5.52, 1.143, 22.28], [4.868, 10.112, 12.367], [6.314, 5.392, 17.486], [1.413, 9.893, 21.854], [0.266, 4.645, 22.276], [2.666, 6.397, 20.273], [0.472, 9.544, 15.254], [8.146, 2.609, 18.111], [5.055, 7.269, 16.114], [2.771, 10.071, 18.077], [10.443, 9.894, 20.463], [9.154, 2.237, 16.299], [6.669, 0.936, 18.217], [5.191, 9.894, 20.467], [6.667, 6.393, 21.848], [2.707, 1.147, 22.231], [5.52, 8.143, 22.279], [4.806, 6.708, 18.073], [9.33, 1.144, 20.747], [1.091, 4.251, 17.621], [2.665, 2.898, 20.271], [7.918, 6.398, 20.261], [8.002, 6.282, 18.125], [3.909, 4.82, 18.568], [2.708, 8.146, 22.228], [4.079, 8.143, 20.757], [7.746, 7.453, 16.262], [7.642, 9.69, 18.136], [5.52, 4.644, 22.279], [7.959, 8.145, 22.216], [10.157, 7.013, 14.402], [10.336, 8.213, 16.688], [0.038, 0.746, 16.46], [0.266, 8.143, 22.276], [5.191, 2.894, 20.467], [6.845, 7.881, 14.129], [6.667, 9.893, 21.849], [9.331, 8.144, 20.746], [3.723, -0.055, 16.392], [6.71, 2.903, 16.762], [1.023, 4.76, 15.082], [5.191, 6.393, 20.465], [4.078, 4.643, 20.758], [2.665, 9.9, 20.272], [3.795, 1.78, 13.006], [7.695, 2.53, 14.678], [1.577, 1.481, 17.526], [9.47, 3.398, 13.452], [8.955, 9.886, 16.639], [0.733, 8.736, 13.354], [9.177, 8.02, 18.499], [7.113, 9.378, 12.493], [5.418, 2.364, 14.894], [3.868, 2.938, 16.648], [2.912, 2.92, 14.488]]}, "run_times": ["melt and quench of 2 cells with the learned potential PET-MAD, 64 runs (154 atoms): 2,004 to 4,438 s each on 4 vCPUs (AMD EPYC, Intel Xeon).", "r²SCAN relaxation, 128 runs (154 atoms): 98 to 738 s each on 16 vCPUs (AMD EPYC, Intel Xeon).", "HSE06 single point, 4 runs (154 atoms): 364 to 607 s each on 16 vCPUs (AMD EPYC)."]}